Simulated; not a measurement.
{"formula": "Mg2BeCl6", "space_group": "C2/c", "property": "band gap", "method": {"name": "HSE06, without phonons or spin–orbit coupling, but for the values that name the coupling", "program": "dft"}, "notes": ["HSE06's band edges were sought on its k-mesh, at points where the ground state's bands lie at or near their edges, and where its own levels pointed to a narrower gap. So a place that symmetry doesn't fix is usually taken from those bands, and is only rough.", "Coordinates of k are in the reciprocal axes of the conventional cell."], "caution": "The crystal's structure or ground state is in some doubt; see the notes after the results.", "values": {"band_gap_eV": 6.78, "gap_type": "indirect", "valence_top_at": "near k = (0.71, 0.02, −0.45)", "conduction_bottom_at": "Γ", "least_direct_gap_eV": 6.84, "least_direct_gap_at": "Γ", "band_gap_with_spin_orbit_eV": 6.78}, "structure": {"cell": {"a": 12.875, "b": 13.299, "c": 5.889, "beta": 119.4}, "sites": [["Mg", "8f", 0.2076, 0.0907, 0.3997], ["Be", "4e", 0, 0.315, 0.25], ["Cl", "8f", 0.1027, 0.4005, 0.5677], ["Cl", "8f", 0.109, 0.236, 0.1565], ["Cl", "8f", 0.1505, 0.0726, 0.7185]], "relaxed_in": "r²SCAN+rVV10", "starting_structure": "a calculated one from the Alexandria database"}, "ground_state": {"method": "r²SCAN+rVV10", "program": "dft", "energy_above_hull_meV_per_atom": 94, "band_gap_eV": 6.04, "magnetic_order": "none"}, "notes_on_the_results": {"notes": ["Spin–orbit coupling doesn't change the gap in r²SCAN on this structure, and so is taken not to change HSE06's.", "The remaining notes are on the crystal's structure and ground state.", "The crystal's relaxation moved far from the starting structure."], "on_the_method": {"known_error": "In our tests on 19 halides to which it gave over 6 eV, HSE06 was 2 eV narrower than the measured gap on average."}}, "run_times": {"this_property": ["HSE06 single point with band energies (18 atoms, 18 k-points, bands at 5 k-points): 10 s on 16 vCPUs (AMD EPYC).", "r²SCAN single point (18 atoms, 24 k-points): 11 s on 4 vCPUs (Intel Xeon).", "r²SCAN single point (18 atoms, 90 k-points): 8 s on 16 vCPUs (Intel Xeon).", "r²SCAN single point with band energies, 2 runs (18 atoms, 24 k-points): 7 s (bands at 65 k-points) and 13 s (bands at 22 k-points) on 16 vCPUs (Intel Xeon).", "r²SCAN single point with band energies (18 atoms, 24 k-points, bands at 17 k-points): 19 s on 4 vCPUs (Intel Xeon).", "r²SCAN+SOC single point with band energies (18 atoms, 24 k-points, with a search for the band edges over many further k-points): 24 s on 16 vCPUs (Intel Xeon).", "Together these used 19 vCPU-minutes.", "Of these, the runs added for a study of the band edges with spin–orbit coupling (methods run: r²SCAN, r²SCAN+SOC) used 16 vCPU-minutes.", "A calculation may also rest on runs that weren't added for it."]}}